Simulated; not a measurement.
{"series": "Films of TiB (space group Pnma) with diffuse faces", "what_changes": "the face and the current's direction", "about": "These values are gathered from the members' own records, and the series may have further members that aren't given here. A pair of members is compared in the methods that have both. The methods disagree on it if two put it in opposite orders, each by more than any stated margin, and it's otherwise too close to tell if one is within that margin. Signs are counted likewise. A percentage is null where the mean size is within the margin. Agreement between methods doesn't show that they're right.", "quantities": [{"quantity": "the resistivity at 10 nm and 295 K, in µΩ cm", "methods_and_checks": ["Plane-wave PAW DFT, on perfect crystals, each at its functional's own 0 K lattice. Each film or square line is a flawless single crystal at 295 K, with the bulk's bands, and with walls that are assumed to scatter every electron diffusely. Grain boundaries, liners, surface states and confinement are left out, so the narrowest widths only show that model's limit. It's solved in the relaxation-time approximation, in which each state takes the transport time of the nearest patch of the Fermi surface in the bulk's full Boltzmann solution for scattering by phonons. A mean is over 192 evenly spread orientations, as for long grains in series. This model passed its lab check on elemental metals' films. With diffuse faces the main method differed from 16 measured rises in resistivity of thin single-crystal films, of 6 elemental metals and nearly all from one laboratory, by 39% on average (12 too low), where our limit for passing is 50%, and gave about half of the one magnet's. It differed from 12 less certain values by a factor of 1.5 on average. An earlier study of this model missed a stricter limit on more films. Lines are unchecked. No compound has a firm check. The indices count a conventional cell whose a, b and c are 6.10, 3.05 and 4.56 Å."], "members": [{"member": "(001), with the current along [010]", "r²SCAN": 11.5, "PBEsol": 11.0, "RPBE": 12.0}, {"member": "(001), with the current at right angles to [010]", "r²SCAN": 34.3, "PBEsol": 32.4, "RPBE": 35.3}, {"member": "(100), with the current along [010]", "r²SCAN": 11.5, "PBEsol": 11.1, "RPBE": 12.1}, {"member": "(100), with the current at right angles to [010]", "r²SCAN": 28.5, "PBEsol": 27.5, "RPBE": 30.0}, {"member": "(010), with the current along [001]", "r²SCAN": 32.5, "PBEsol": 31.5, "RPBE": 34.0}, {"member": "(010), with the current at right angles to [001]", "r²SCAN": 38.5, "PBEsol": 36.7, "RPBE": 39.5}, {"member": "(110), with the current along [001]", "r²SCAN": 31.5, "PBEsol": 30.4, "RPBE": 32.9}, {"member": "(110), with the current at right angles to [001]", "r²SCAN": 32.1, "PBEsol": 30.4, "RPBE": 33.0}, {"member": "(101), with the current along [010]", "r²SCAN": 11.4, "PBEsol": 11.0, "RPBE": 12.0}, {"member": "(101), with the current at right angles to [010]", "r²SCAN": 31.6, "PBEsol": 30.1, "RPBE": 32.8}, {"member": "(011), with the current along [01-1]", "r²SCAN": 25.1, "PBEsol": 24.1, "RPBE": 26.3}, {"member": "(011), with the current at right angles to [01-1]", "r²SCAN": 36.8, "PBEsol": 34.9, "RPBE": 37.8}, {"member": "(111), with the current along [01-1]", "r²SCAN": 24.9, "PBEsol": 24.0, "RPBE": 26.2}, {"member": "(111), with the current at right angles to [01-1]", "r²SCAN": 33.7, "PBEsol": 32.0, "RPBE": 34.7}], "agreement": {"margin": 0.3, "all methods": {"on_each_member's_sign": {"agree": 14, "disagree": 0}, "on_each_pair's_order": {"agree": 84, "disagree": 0, "too_close_to_tell": 7}}, "PBEsol against r²SCAN": {"on_each_member's_sign": {"agree": 14, "disagree": 0}, "on_each_pair's_order": {"agree": 84, "disagree": 0, "too_close_to_tell": 7}, "mean_difference": -1.2, "mean_absolute_difference_as_percent_of_the_mean_size": 4.4, "mean_absolute_difference_in_changes_between_members_as_percent_of_their_mean_size": 6.2}, "RPBE against r²SCAN": {"on_each_member's_sign": {"agree": 14, "disagree": 0}, "on_each_pair's_order": {"agree": 84, "disagree": 0, "too_close_to_tell": 7}, "mean_difference": 1.05, "mean_absolute_difference_as_percent_of_the_mean_size": 3.8, "mean_absolute_difference_in_changes_between_members_as_percent_of_their_mean_size": 3.6}}}]}